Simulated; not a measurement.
{"formula": "Mg6InSn5", "space_group": "Immm", "property": "plasma frequency and Fermi velocity", "method": {"name": "r²SCAN", "program": "The DFT code and BoltzTraP2 26.3.1", "known_error": "In our tests on 28 metals, its plasma frequencies missed the measured ones by 13% in the median and were mostly too high, most of all in the magnets Fe and FeSn, at 1.7 and 2.6 times the measured."}, "notes": ["The remaining notes are on the crystal's structure and ground state.", "r²SCAN puts grey tin, the reference for Sn, about 0.1 eV per atom too far below white tin, the metal (against the real difference in Mehl et al., arXiv:2010.07168). So a metal's formation energy can be about 0.1 eV too high for each Sn atom, as our fit to measured intermetallics also finds, with a wide scatter. That changes its energy above the hull only where elemental Sn is a competing phase."], "caution": "Some of these results are doubtful; see the notes after them.", "values": {"plasma_frequency_eV": null, "rms_fermi_velocity_1e5_m_per_s": null, "resistivity_times_mean_free_path_1e-16_ohm_m2": null}, "structure": {"cell": {"a": 4.655, "b": 8.545, "c": 14.088}, "sites": [["Mg", "4g", 0, 0.2532, 0], ["Mg", "8l", 0, 0.2483, 0.3329], ["In", "2b", 0, 0.5, 0.5], ["Sn", "2c", 0.5, 0.5, 0], ["Sn", "4i", 0, 0, 0.162], ["Sn", "4j", 0.5, 0, 0.331]], "relaxed_in": "r²SCAN", "starting_structure": "a calculated one from the Alexandria database"}, "ground_state": {"method": "r²SCAN", "program": "dft", "energy_above_hull_meV_per_atom": 104, "magnetic_order": "none"}, "notes_on_the_results": {"notes": ["The sums over the Fermi surface are at 300 K, without spin–orbit coupling. The plasma frequency is Drude's, unscreened. All electrons are taken to have one mean free path λ, which isn't calculated. Correlations that make electrons heavier are left out. The figures below failed a check, so they are only a guide, and aren't given as values.", "The plasma frequency is 8.10 eV along c, 8.10 along a and 6.91 along b, with a root mean square of 7.73. The root-mean-square velocity is 12.1 × 10⁵ m/s. On their own k-mesh, these sums have 0.36 states per eV and atom at the Fermi level.", "The resistivity times λ is 9.81 × 10⁻¹⁶ Ω m² along a, 9.86 along c and 12.4 along b, with a harmonic mean of 10.6.", "These figures aren't settled: between the two densest k-meshes that were used, the lowest, the middle and the highest plasma frequency differ by 0.18, 0.61 and 0.71 eV, and their root mean square by 7%.", "These figures fail our check of the slopes at some points, where the interpolated ones are about 7% too shallow.", "The remaining notes are on the crystal's structure and ground state.", "The crystal's relaxation began in space group C2/m with 12 atoms in the primitive cell, and ended within 0.03 Å of the higher symmetry of space group Immm."]}, "run_times": {"this_property": ["r²SCAN single point with band energies, 20 runs (12 atoms, 160 k-points): from 12 s (bands at 91 k-points) to 83 s (bands at 1,916 k-points) on 16 vCPUs (AMD EPYC), summing to 17 min.", "BoltzTraP2, band interpolation and Boltzmann transport, 4 runs (12 atoms): from 11 s (7 bands, 91 irreducible k-points) to 26 s (8 bands, 1,642 irreducible k-points) on 4 vCPUs (AMD EPYC), summing to 68 s.", "BoltzTraP2, band interpolation and Boltzmann transport, 2 runs (12 atoms, 8 bands): 61 s (4,731 irreducible k-points) and 11 min (15,330 irreducible k-points) on 32 vCPUs (Intel Xeon).", "Together these used 11 vCPU-hours."]}}